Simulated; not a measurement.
{"formula": "ZnIn2Te3Se", "space_group": "P1", "property": "surface energy and band edges", "of": {"face": "(0 0 1)", "terminations": ["half a plane of In, with 2 Te at 1.48 Å beneath it as cut", "half a plane of In, with Te at 1.35 Å beneath it as cut"]}, "method": {"name": "r²SCAN+rVV10 on a slab, with HSE06 for the band edges that are marked so", "program": "dft", "known_error": "In our tests on ten faces, ionisation energies were on average 0.4 eV off in HSE06 and 0.8 in r²SCAN, and up to 1.1 and 1.7 too low (MgO), and seven faces' affinities 0.3 and 0.4 eV off on average, and up to 0.9 and 1.2; the surface energy is untested."}, "notes": ["The band edges are the crystal's own, and leave out the face's states in the gap, which either side may hold.", "The cut leaves half of one plane on each side, and a face that ends in a whole plane can have very different values.", "The cut breaks 4.1 In–Te (2.79 to 2.81 Å) and 1.4 In–Se (2.63 Å) bonds per nm², for the two new faces together.", "The slab's two sides differ, so its energy and stress are their means, and any pair of numbers is in the order of the terminations.", "The slab is bare and stoichiometric. A learned potential (PET-OMat) chose its cut and starting positions, from which r²SCAN+rVV10 relaxed it, with its middle held. A reconstruction may have been missed.", "The remaining notes are on the crystal's structure and ground state.", "The gap in r²SCAN+rVV10 is typically 20 to 30% too narrow, by our tests.", "With spin–orbit coupling a gap in r²SCAN+rVV10 is usually too narrow, so it needn't be nearer the real one than the gap without."], "caution": "Some of these results are doubtful; see the notes after them.", "structure": {"cell": {"a": 6.047, "b": 6.06, "c": 7.409, "alpha": 65.96, "beta": 65.98, "gamma": 89.43}, "sites": [["Zn", "1a", 0, 0, 0], ["In", "1a", 0.2355, 0.7572, 0.4841], ["In", "1a", 0.4818, 0.5195, 0.9975], ["Te", "1a", 0.393, 0.3567, 0.7263], ["Te", "1a", 0.6425, 0.1416, 0.2621], ["Te", "1a", 0.8585, 0.9348, 0.7283], ["Se", "1a", 0.0877, 0.6283, 0.247]], "relaxed_in": "r²SCAN+rVV10", "starting_structure": "a calculated one from the Open Quantum Materials Database", "slab": {"atoms": 56, "thickness_A": 24.3, "surface_cell": {"a": 6.06, "b": 12.09, "gamma": 90.6}}}, "values": {"mean_surface_energy_J_per_m2": 0.61, "ionisation_energy_eV": [5.07, 5.4], "electron_affinity_eV": [3.8, 4.13], "ionisation_energy_hse06_eV": [5.25, 5.6], "electron_affinity_hse06_eV": [3.6, 3.95], "filled_surface_states_above_valence_top_eV": 0.12, "mean_tensile_surface_stress_averaged_over_directions_N_per_m": 0.8, "outer_atoms_move_out_from_slab_middle_A": [{"In": 0.04}, {"In": -1.34}]}, "ground_state": {"method": "r²SCAN+rVV10", "program": "dft", "energy_above_hull_meV_per_atom": 9, "magnetic_order": "none"}, "notes_on_the_results": {"notes": ["Relaxing forms new Te–Te bonds of 2.83 Å.", "It moves In atoms by up to 1.4 Å, so the values are of a face that has rearranged, and may no longer end as it was cut.", "The values leave out spin–orbit coupling, which takes the crystal's gap from 1.27 to 1.06 eV, and can move both band edges.", "Another cut of this face, which the learned potential puts about as low or lower, wasn't calculated to the end or failed a check."]}, "run_times": {"this_property": ["The learned potential PET-OMat, first guess at the structure, which DFT may not use (7 atoms): 9 s on 4 vCPUs (AMD EPYC).", "The learned potential PET-OMat, screening and relaxations of candidate slabs, 6 runs (at most 128 atoms): from 36 s (1 face) to 3.4 min (13 faces) on 16 vCPUs, summing to 7.4 min.", "r²SCAN+rVV10 single point, 31 runs: from 16 s (14 atoms, 32 k-points) to 6.9 min (56 atoms, 45 k-points, cell with vacuum) on 16 vCPUs, summing to 47 min.", "r²SCAN+rVV10 single point, 6 runs (7 atoms): from 10 s to 24 s (both of those: 60 k-points) on 4 vCPUs (Intel Xeon), summing to 98 s.", "r²SCAN+rVV10 relaxation in a fixed cell, 2 runs (6 k-points, cell with vacuum): 2.0 min (42 atoms, 7 steps) and 2.5 min (56 atoms, 8 steps) on 16 vCPUs (Intel Xeon).", "r²SCAN+rVV10 single point with band energies (56 atoms, 8 k-points, bands at 17 k-points, cell with vacuum): 3.3 min on 16 vCPUs (Intel Xeon).", "r²SCAN+rVV10 single point with band energies, 2 runs (7 atoms, bands at 1 k-point): 8 s (36 k-points) and 22 s (100 k-points) on 4 vCPUs (Intel Xeon).", "HSE06 single point with band energies (7 atoms, 100 k-points, bands at 3 k-points): 33 s on 32 vCPUs (AMD EPYC).", "HSE06 single point (42 atoms, 2 k-points, cell with vacuum): 71 s on 16 vCPUs (Intel Xeon).", "Together these used 17 vCPU-hours.", "These runs were for 10 cuts of its faces together."]}}